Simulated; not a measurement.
{"material": "amorphous SiO₂/largely crystalline HfO₂ with an oxide layer of 75% Pa and 25% B", "family": "dipole layers between amorphous silica and largely crystalline hafnia", "design": {"dopant": "B", "codopant": "Pa", "share": 75}, "added_cations_1e14_per_cm2": {"B": 1.81, "Pa": 5.44}, "method": "Learned potentials made this structure. NEP89 quenched the two films, and PET-MAD relaxed them, and then, with every mass set to 25 u, melted the middle of the stack at 5000 K, held it at 3200 K for 4.5 ps, cooled it to 1400 K in 9 ps and then to 100 K, and relaxed it. r²SCAN at 500 eV (PAW, Γ point, dipole correction) then relaxed it for up to 12 steps, towards 0.12 eV/Å. Atoms tagged 0 stayed where the potentials put them, and those tagged 2 moved as one body. The undoped stacks' and crystalline oxides' values were calculated beforehand in the DFT code, with the same PAW files. A threshold shift is the vacuum step of a blank, which is the same stack with a layer of HfO₂, less this stack's.", "check_against_measurements": "This method missed its check: for six elements, differences between mean shifts were 0.32 V off, where 0.25 was allowed and predicting no change gives 0.44. That supports a large change's direction, and not its size. The other quantities are unchecked. No measured shift was compared for B. No measured shift was compared for Pa.", "limits": "There is no silicon channel, gate metal or fixed charge, and the layer was put at the interface by hand. The potentials have no explicit long-range electrostatics. PET-MAD's energies favour large dipoles more than r²SCAN's do, so it probably exaggerates differences between layers. The slab's free faces can set its gap. The melt's height is fixed by an assumed volume for each oxide, which the added thickness mostly repeats.", "note": "This is one small glass. Its step scatters from glass to glass by 0.6 to 1.2 V, depending on the layer, so only the mean of many is a prediction. A state's shares are as the DFT code divides it among the atoms, and another division would give other shares.", "zero_of_the_shifts": "The blank only adds HfO₂ to HfO₂, which should shift nothing, yet its vacuum step lies 0.26 ± 0.05 V from that of the stack with no layer, for an unknown cause. So the zero of these shifts is unsure by about that much, and those from the blank were mostly more negative than the measured ones. This layer's mean shift is negative from the blank and positive from the stack with no layer, so the calculation doesn't show which way it moves a threshold.", "threshold_shift_of_all_cells_V": {"mean": -0.244, "standard_error": 0.064, "cells": 126, "mean_from_the_stack_with_no_layer": 0.022}, "r2SCAN": {"vacuum_step_hafnia_less_silica_eV": -2.564, "slab_gap_eV": 2.92, "highest_filled_state_shares": {"O": 0.96, "Si": 0.04, "Hf": 0.0, "Pa": 0.0, "B": 0.0}, "lowest_empty_state_shares": {"O": 0.11, "Si": 0.0, "Hf": 0.03, "Pa": 0.86, "B": 0.0}, "threshold_shift_V": 0.938, "largest_force_left_eV_per_angstrom": 0.061, "dopants": {"B": {"effective_coordination_number": 2.98, "oxygen_bond_angstrom": 1.372, "share_of_its_oxygens_on_Si": 0.17, "share_of_its_oxygens_on_Hf": 0.67}, "Pa": {"effective_coordination_number": 4.85, "oxygen_bond_angstrom": 2.149, "share_of_its_oxygens_on_Si": 0.25, "share_of_its_oxygens_on_Hf": 0.46}}, "Si_O_Si_bridges": 42, "oxygens_on_one_Si": 13, "O_O_bonds": 0}, "structure_from_the_learned_potentials": {"cell_angstrom": [10.5, 10.5, 30.0], "elements": "O Si O O O O O O O O O O O Si Si Si O O Si Si O O O O Si Si O Si Si O Si O Si O O O O Si O Si Si O O O Si O O O O O Si O O O O O O O Si O Si O Si O O Si Si Si Si O O O O Hf O O O Hf O O O Hf O O Hf O O Hf Hf O O Hf O O O O Hf O O O O Hf Hf O Hf O Hf Hf O Hf O O O Hf O O Hf O O Hf O O O Hf Hf O Hf O O O O Hf Hf O O Hf O O O O O Hf O O Pa O O O O O Pa O O Pa O Pa O Pa O O O B Pa O O O O O O B", "tags": "10011000111011110011001000001110011011000111110101101001111000011100110012112122211122112221111112212122222121121222112122112111221221122111222111111111111111111111111111", "positions_angstrom": [[9.217, 6.614, 15.776], [8.002, 7.991, 6.374], [7.133, 3.147, 7.745], [7.965, 6.472, 9.738], [2.261, 7.785, 10.563], [8.863, 3.274, 5.837], [6.727, 7.056, 5.987], [1.797, 2.548, 8.824], [9.233, 4.92, 12.284], [4.354, 9.09, 11.19], [2.172, 10.195, 11.77], [3.029, 1.208, 6.91], [10.269, 9.563, 12.419], [7.954, 3.569, 19.58], [0.218, 4.531, 11.708], [2.877, 8.76, 11.719], [7.755, 9.486, 5.712], [6.931, 1.698, 5.488], [4.725, 5.241, 12.038], [5.769, 2.555, 13.034], [6.109, 5.636, 8.12], [7.339, 0.576, 7.848], [0.842, 5.675, 10.749], [2.779, 5.827, 8.726], [5.842, 5.8, 6.533], [6.678, 1.872, 8.615], [9.803, 2.257, 8.293], [6.895, 0.259, 6.29], [5.03, 9.143, 9.738], [7.504, 5.313, 14.256], [8.337, 4.167, 13.397], [10.271, 7.116, 8.505], [10.006, 3.238, 6.974], [8.067, 7.994, 12.772], [4.733, 3.719, 12.607], [5.298, 10.439, 6.292], [5.884, 5.452, 10.891], [6.768, 0.702, 11.104], [10.113, 4.796, 7.42], [2.876, 5.554, 7.126], [8.895, 7.682, 9.163], [7.188, 1.956, 10.132], [0.015, 3.295, 10.69], [5.616, 1.255, 12.081], [8.804, 9.137, 11.902], [7.964, 0.036, 11.932], [8.03, 8.326, 7.958], [3.341, 5.484, 11.266], [1.516, 6.285, 6.541], [0.442, 4.079, 16.686], [0.692, 0.291, 11.9], [4.183, 9.732, 8.457], [5.902, 7.035, 18.96], [0.881, 2.665, 6.325], [4.234, 6.1, 6.402], [9.083, 8.713, 10.357], [2.948, 8.122, 13.201], [6.285, 10.098, 10.036], [2.302, 6.191, 10.262], [3.01, 3.944, 6.932], [10.464, 6.344, 7.081], [6.355, 4.455, 5.718], [4.367, 0.51, 7.495], [1.105, 4.187, 13.03], [0.31, 0.817, 10.386], [6.365, 6.278, 9.581], [2.219, 2.569, 7.244], [7.271, 3.165, 6.132], [0.355, 2.212, 9.561], [5.533, 7.658, 9.436], [9.401, 7.14, 6.075], [5.075, 1.674, 8.398], [7.644, 10.088, 20.59], [9.291, 10.133, 24.084], [2.023, 7.29, 18.864], [0.595, 4.796, 20.377], [5.79, 8.669, 22.691], [0.488, 3.545, 18.691], [2.291, 0.892, 22.504], [2.291, 3.418, 22.692], [7.541, 0.926, 24.46], [7.724, 7.673, 14.7], [3.995, 7.209, 17.167], [0.412, 8.624, 17.133], [7.54, 7.551, 22.98], [4.039, 6.177, 24.452], [4.04, 1.637, 20.733], [7.404, 8.602, 19.194], [2.291, 10.134, 24.085], [4.042, 8.985, 24.512], [9.289, 0.887, 22.501], [0.494, 8.658, 19.194], [3.83, 7.431, 20.8], [9.276, 7.474, 18.953], [4.856, 6.23, 13.326], [9.112, 2.412, 19.008], [5.906, 0.822, 20.337], [4.041, 0.927, 24.456], [2.291, 8.667, 22.693], [7.264, 3.149, 12.782], [5.791, 6.143, 22.499], [2.323, 5.885, 20.312], [4.04, 2.302, 22.985], [9.29, 3.412, 22.696], [5.791, 4.886, 24.081], [7.538, 3.737, 24.511], [4.039, 7.553, 22.982], [2.148, 0.948, 20.291], [7.54, 8.985, 24.507], [9.5, 10.233, 16.564], [0.532, 10.141, 20.548], [0.542, 3.734, 24.511], [5.43, 9.535, 19.534], [5.792, 10.136, 24.084], [9.292, 8.664, 22.693], [0.538, 6.175, 24.461], [9.289, 0.826, 20.331], [0.568, 0.906, 16.113], [9.294, 6.136, 22.5], [9.38, 6.03, 20.412], [2.285, 6.141, 22.502], [4.041, 3.736, 24.51], [6.475, 4.084, 18.991], [4.012, 8.217, 18.958], [0.54, 7.547, 22.986], [9.299, 10.045, 18.65], [6.038, 5.667, 20.41], [8.86, 9.198, 15.097], [0.541, 8.984, 24.512], [7.54, 6.178, 24.452], [2.705, 2.053, 15.173], [2.29, 4.885, 24.084], [7.54, 2.299, 22.986], [0.523, 7.336, 20.878], [0.53, 2.136, 20.83], [0.541, 2.299, 22.985], [5.79, 3.419, 22.69], [7.56, 7.25, 20.856], [7.544, 2.214, 20.807], [1.735, 1.896, 18.534], [5.793, 0.893, 22.503], [9.291, 4.884, 24.084], [0.538, 0.924, 24.456], [9.1, 4.724, 18.82], [6.298, 1.908, 16.563], [9.266, 3.358, 14.439], [2.866, 9.393, 15.746], [2.208, 4.788, 18.418], [7.831, 4.676, 20.878], [3.715, 5.028, 15.734], [0.78, 2.782, 14.654], [0.645, 1.433, 13.037], [4.3, 2.62, 17.329], [3.854, 7.318, 14.927], [5.935, 8.818, 15.094], [0.449, 6.398, 16.679], [4.167, 4.982, 20.017], [2.776, 0.603, 16.674], [5.13, 10.391, 16.704], [5.62, 2.036, 14.555], [6.506, 1.427, 18.579], [6.019, 9.386, 16.339], [4.347, 4.756, 17.535], [6.441, 4.151, 16.176], [1.707, 6.65, 15.196], [6.273, 6.454, 15.802], [7.043, 9.038, 17.216], [8.201, 1.232, 16.263], [2.641, 9.871, 18.919], [6.723, 5.24, 15.43]]}, "structure_after_r2SCAN": {"cell_angstrom": [10.5, 10.5, 30.0], "elements": "O Si O O O O O O O O O O O Si Si Si O O Si Si O O O O Si Si O Si Si O Si O Si O O O O Si O Si Si O O O Si O O O O O Si O O O O O O O Si O Si O Si O O Si Si Si Si O O O O Hf O O O Hf O O O Hf O O Hf O O Hf Hf O O Hf O O O O Hf O O O O Hf Hf O Hf O Hf Hf O Hf O O O Hf O O Hf O O Hf O O O Hf Hf O Hf O O O O Hf Hf O O Hf O O O O O Hf O O Pa O O O O O Pa O O Pa O Pa O Pa O O O B Pa O O O O O O B", "tags": "10011000111011110011001000001110011011000111110101101001111000011100110012112122211122112221111112212122222121121222112122112111221221122111222111111111111111111111111111", "positions_angstrom": [[9.27, 6.723, 15.619], [8.002, 7.991, 6.374], [7.133, 3.147, 7.745], [7.97, 6.495, 9.763], [2.244, 7.87, 10.495], [8.863, 3.274, 5.837], [6.727, 7.056, 5.987], [1.797, 2.548, 8.824], [9.217, 5.009, 12.092], [4.358, 9.137, 11.17], [2.199, 10.291, 11.767], [3.029, 1.208, 6.91], [10.312, 9.591, 12.368], [8.255, 3.882, 19.33], [0.214, 4.598, 11.588], [2.864, 8.836, 11.651], [7.755, 9.486, 5.712], [6.931, 1.698, 5.488], [4.745, 5.325, 11.974], [5.769, 2.63, 12.931], [6.109, 5.636, 8.12], [7.339, 0.576, 7.848], [0.846, 5.747, 10.668], [2.779, 5.827, 8.726], [5.842, 5.8, 6.533], [6.678, 1.872, 8.615], [9.803, 2.257, 8.293], [6.895, 0.259, 6.29], [5.052, 9.157, 9.723], [7.533, 5.482, 14.022], [8.344, 4.284, 13.223], [10.271, 7.116, 8.505], [10.006, 3.238, 6.974], [8.086, 8.036, 12.633], [4.731, 3.812, 12.579], [5.298, 10.439, 6.292], [5.891, 5.426, 10.83], [6.789, 0.726, 11.072], [10.113, 4.796, 7.42], [2.876, 5.554, 7.126], [8.895, 7.682, 9.163], [7.218, 1.975, 10.117], [0.028, 3.321, 10.643], [5.609, 1.316, 12.003], [8.845, 9.205, 11.821], [7.998, 0.101, 11.921], [8.03, 8.326, 7.958], [3.333, 5.594, 11.267], [1.516, 6.285, 6.541], [0.62, 4.251, 16.517], [0.697, 0.349, 11.866], [4.183, 9.732, 8.457], [6.238, 7.373, 18.733], [0.881, 2.665, 6.325], [4.234, 6.1, 6.402], [9.121, 8.781, 10.29], [2.919, 8.166, 13.128], [6.316, 10.096, 10.035], [2.308, 6.267, 10.222], [3.01, 3.944, 6.932], [10.464, 6.344, 7.081], [6.355, 4.455, 5.718], [4.367, 0.51, 7.495], [1.075, 4.282, 12.938], [0.301, 0.831, 10.358], [6.38, 6.296, 9.556], [2.219, 2.569, 7.244], [7.271, 3.165, 6.132], [0.357, 2.221, 9.533], [5.531, 7.664, 9.442], [9.401, 7.14, 6.075], [5.075, 1.674, 8.398], [7.934, 10.408, 20.398], [9.612, 10.482, 23.814], [2.295, 7.568, 18.615], [0.897, 5.126, 20.174], [6.112, 9.019, 22.42], [0.82, 3.773, 18.547], [2.612, 1.242, 22.234], [2.613, 3.767, 22.422], [7.863, 1.276, 24.19], [7.815, 7.8, 14.554], [4.264, 7.286, 17.041], [0.6, 8.82, 16.902], [7.862, 7.9, 22.71], [4.361, 6.526, 24.182], [4.344, 1.958, 20.458], [7.709, 8.927, 18.984], [2.613, 10.484, 23.815], [4.364, 9.334, 24.242], [9.61, 1.236, 22.231], [0.82, 8.971, 18.95], [4.134, 7.764, 20.527], [9.599, 7.722, 18.667], [4.949, 6.391, 13.193], [9.404, 2.716, 18.774], [6.2, 1.125, 20.086], [4.363, 1.276, 24.185], [2.613, 9.017, 22.423], [7.264, 3.23, 12.688], [6.113, 6.493, 22.229], [2.631, 6.192, 20.054], [4.362, 2.651, 22.715], [9.612, 3.762, 22.426], [6.113, 5.235, 23.811], [7.859, 4.086, 24.24], [4.361, 7.902, 22.712], [2.463, 1.234, 20.026], [7.861, 9.334, 24.237], [9.689, 10.338, 16.308], [0.815, 10.48, 20.282], [0.864, 4.083, 24.24], [5.734, 9.835, 19.301], [6.113, 10.485, 23.814], [9.614, 9.013, 22.422], [0.86, 6.524, 24.19], [9.561, 1.119, 20.073], [0.798, 1.015, 15.938], [9.616, 6.486, 22.229], [9.7, 6.34, 20.165], [2.607, 6.49, 22.232], [4.363, 4.085, 24.24], [6.785, 4.405, 18.738], [4.319, 8.499, 18.682], [0.862, 7.897, 22.716], [9.53, 10.29, 18.436], [6.36, 6.001, 20.155], [9.026, 9.29, 14.857], [0.863, 9.333, 24.242], [7.862, 6.527, 24.182], [2.767, 2.287, 14.992], [2.612, 5.234, 23.813], [7.861, 2.649, 22.716], [0.817, 7.689, 20.62], [0.878, 2.488, 20.524], [0.863, 2.648, 22.714], [6.112, 3.768, 22.42], [7.897, 7.582, 20.601], [7.839, 2.547, 20.555], [2.029, 2.117, 18.25], [6.115, 1.242, 22.233], [9.613, 5.234, 23.814], [0.86, 1.274, 24.186], [9.438, 5.035, 18.567], [6.585, 2.074, 16.341], [9.275, 3.546, 14.312], [3.163, 9.536, 15.638], [2.503, 4.995, 18.231], [8.152, 4.998, 20.623], [3.936, 5.244, 15.512], [0.772, 2.919, 14.545], [0.595, 1.514, 12.985], [4.597, 2.828, 17.097], [3.957, 7.448, 14.784], [6.063, 8.952, 14.962], [0.452, 6.573, 16.619], [4.491, 5.324, 19.752], [3.006, 0.842, 16.414], [5.364, 10.588, 16.568], [5.655, 2.082, 14.447], [6.88, 1.684, 18.354], [6.231, 9.583, 16.16], [4.623, 4.969, 17.307], [6.628, 4.263, 15.944], [1.861, 6.82, 15.285], [6.384, 6.565, 15.684], [7.334, 9.294, 16.969], [8.484, 1.394, 15.987], [2.925, 10.139, 18.682], [6.838, 5.388, 15.226]]}, "run_times": ["melt and quench of 2 cells with the learned potential PET-MAD, 64 runs (170 atoms): 2,174 to 5,826 s each on 4 vCPUs (AMD EPYC, Intel Xeon).", "r²SCAN relaxation, 128 runs (170 atoms): 224 to 2,794 s each on 16 vCPUs (AMD EPYC, Intel Xeon).", "HSE06 single point, 4 runs (170 atoms): 547 to 1,471 s each on 16 vCPUs (AMD EPYC, Intel Xeon)."]}